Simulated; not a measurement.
{"step": "C2H5* → C2H4* + H*", "face": "NiSi(111)", "about": "Part of a network of reactions for the thermal atomic layer deposition of NiSi on itself. The slab was cut from the crystal at rev-vdW-DF2's lattice (a = 5.156, b = 3.364, c = 5.600 Å), and is 8.2 Å thick, with its lowest 57% of atoms held and Ni and Si outermost. In rev-vdW-DF2 it had the lowest surface energy, by only 1 to 3%, of 39 endings of 9 low-index faces that aren't polar, each in its smallest cell, at chemical potentials midway between those of the film's equilibria with its two neighbouring solids. In rev-vdW-DF2's tests of this slab with Cl, CO and an adatom, a finer k-mesh than the energies' moved an energy of adsorption by up to 0.01 eV (0.8%), a wider cell (where the site was the same) by 0.009 eV (0.7%), and more held layers by 0.03 eV (2.3%), where the percentages are of those energies' mean size.", "method": "Plane-wave PAW DFT in our DFT code. rev-vdW-DF2 made the structures and vibrations, from starts that learned potentials proposed, and r²SCAN+rVV10, optB88-vdW and RPBE are single points on those structures. optB88-vdW is close kin to rev-vdW-DF2, so their agreement shows little, and RPBE has no dispersion, so it binds large fragments too weakly. A star marks what is adsorbed. Each fragment is alone in its cell on a clean face, where a film that grows is crowded and rough. Energies are electronic, with no zero-point energy unless they say so. The slab is Ni42Si48, with its lowest 51 atoms held, in a cell of 1.16 nm² by 25 Å, with a dipole correction. Its k-mesh is 2×2 shifted for structures and 3×3 shifted for energies, which are extrapolated from a Gaussian smearing of 0.2 eV. Each energy had a search for lower electronic states. rev-vdW-DF2's also tested for a magnet, and the other methods have spin only where it found one. Wavenumbers are with the slab held still, so by the reduced mass the stretch of a bond to one of its atoms is too low, by up to about half where that atom is much the lighter. Reactants and products are each at their lowest found, and apart, from runs that aren't among those timed here. Atoms count as bonded within 1.22 times the sum of their covalent radii plus 0.1 Å, and hollows of different stacking aren't told apart.", "search": "The learned potential PET-MAD began 18 scans and 40 guesses with the bonds half made, and refined the lowest, which it also tried at 24 other places. Another learned potential climbed from 32 copies of the lowest tops. DFT tried 3 of the lowest paths, and a lower one may exist. Moves between sites and conformers are taken to be faster than the step. One calculator jumped between all these structures, which is the likely cause of any warning on its trajectory's energy.", "known_errors": ["Against 15 barriers of small molecules on Ru, Rh, Ir and NiAl, derived from measurements (three are those of functionals that match molecular beams, one of them RPBE), the mean absolute error was 0.41 eV (46% of the mean size) in rev-vdW-DF2, 0.50 (55%) in r²SCAN+rVV10, 0.35 (39%) in optB88-vdW and 0.16 (18%) in RPBE. On average rev-vdW-DF2 put the 7 from the gas 0.56 eV (77%) too low, the 5 splittings on the surface 0.29 eV (31%) too low and the 3 recombinations 0.28 eV (22%) too high. In rev-vdW-DF2, 29 differences between them of over 0.2 eV (0.87 on average) were 58% off, and 86% had the right sign. So rev-vdW-DF2 missed our pass mark (0.2 eV and 25%, with differences under 50% off and 85% right in sign). RPBE met it. Trends between faces are barely tested. No measured case had a halogen, a precursor or a large ligand, or was on Mo or a silicide.", "A random 162 steps were searched again on PET-MAD alone, about three times as hard and from another seed. In rev-vdW-DF2 its top was over 0.1 eV lower (about 14% of a typical barrier) in 24, and that much higher in 11. Only 10 of the lower ones were converged saddles that lead to the products, and those were at most 0.5 eV lower.", "As a test of the program alone, VASP made r²SCAN+rVV10 single points on the same structures for 1099 steps of smaller fragments without spin. Its barriers differed from our DFT code's by a mean 0.004 eV (0.6% of their mean size), and by at most 0.03."], "outcome": "The top is a saddle that was converged on DFT's forces, with a negative curvature along its mode. DFT relaxations from its two sides gave the structures before and after it. Those could stop at 0.05 eV/Å, so either may be a shelf and no true minimum.", "top_above_the_reactants_eV": {"rev-vdW-DF2": 1.52, "r²SCAN+rVV10": 1.53, "optB88-vdW": 1.62, "RPBE": 1.66, "range": "0.14 eV, 9% of their mean size (0.10 eV without RPBE)"}, "reaction_energy_eV": {"rev-vdW-DF2": -0.17, "r²SCAN+rVV10": -0.29, "optB88-vdW": -0.16, "RPBE": -0.04, "range": "0.25 eV, 152% of their mean size (0.13 eV without RPBE)", "signs": "agree"}, "rates": {"about": "By transition-state theory, at kT/h over the highest in free energy of the top and the two sides, with no tunnelling, diffusion or count of equivalent paths. Where two fragments meet, a constant is per site, and is to be multiplied by both coverages. The adsorbate's atoms vibrate harmonically on a rigid slab, with imaginary modes and those under 50 cm⁻¹ raised to that, which understates the entropy of what is loosely bound.", "°C": [200, 300, 400], "forward": {"rev-vdW-DF2_zero_point_change_to_the_top_eV": -0.15, "rev-vdW-DF2_prefactor_over_the_top_at_300_°C_per_s": "8.9e+11", "log10_rate_constant_per_s": {"rev-vdW-DF2": [-2.6, -0.1, 1.7], "r²SCAN+rVV10": [-2.8, -0.2, 1.6], "optB88-vdW": [-3.7, -1.0, 1.0], "RPBE": [-4.1, -1.3, 0.7], "range": [1.5, 1.2, 1.0], "range_without_RPBE": [1.1, 0.9, 0.7]}}, "backward": {"rev-vdW-DF2_zero_point_change_to_the_top_eV": -0.05, "rev-vdW-DF2_prefactor_over_the_top_at_300_°C_per_s": "8.2e+12", "log10_rate_constant_per_s": {"rev-vdW-DF2": [-4.6, -1.5, 0.7], "r²SCAN+rVV10": [-6.0, -2.7, -0.3], "optB88-vdW": [-5.5, -2.3, 0.0], "RPBE": [-4.7, -1.6, 0.6], "range": [1.4, 1.2, 1.0], "range_without_RPBE": [1.4, 1.2, 1.0]}}}, "in_rev-vdW-DF2": {"apart": {"C2H5*": "C to 1 Si", "C2H4*": "C to 1 Si (×2)", "H*": "H to 1 Si"}, "along_the_path": {"before": {"eV_against_the_top_on_the_structures_mesh": -1.51, "parting_C4–H7_Å": 1.1, "bonded": "C to 1 Si"}, "top": {"eV_against_the_top_on_the_structures_mesh": 0.0, "parting_C4–H7_Å": 1.76, "bonded": "C to 1 Si; C to 1 Ni; H to 1 Ni and 1 Si"}, "after": {"eV_against_the_top_on_the_structures_mesh": -0.15, "parting_C4–H7_Å": 2.33, "bonded": "C to 1 Si; C to 1 Ni; H to 1 Ni and 1 Si"}}, "at_the_top": {"bonds_to_the_slab_Å": {"C1–Si(s)": [1.9], "C4–Ni(s)": [2.18], "H7–Ni(s)": [1.55], "H7–Si(s)": [1.8]}, "own_bonds_Å": {"C1–H2": 1.1, "C1–H3": 1.1, "C1–C4": 1.52, "C4–H5": 1.1, "C4–H6": 1.1}, "bader_charge_e": -0.9, "bader_charges_e": {"C1": -0.64, "H2": 0.03, "H3": 0.01, "C4": -0.15, "H5": 0.03, "H6": 0.03, "H7": -0.21}, "work_function_eV": {"clean": 4.92, "with_it": 4.51}, "d_band_centre_of_the_bonded_atoms_when_clean_eV": -2.02, "largest_move_of_a_slab_atom_Å": 0.21, "wavenumbers_cm-1": "679i 150 182 233 384 538 605 695 806 922 961 1020 1097 1175 1379 1414 1651 2934 2969 2986 3030", "structure_Å": "C1 0.00 0.00 1.91; H2 0.36 0.81 2.56; H3 -1.06 -0.21 2.15; C4 0.84 -1.27 1.96; H5 0.55 -2.00 2.72; H6 1.92 -1.08 2.05; H7 -0.19 -2.34 1.02; Si(s) 0.18 0.35 0.05; Ni(s) 0.84 -2.01 -0.09; Si(s) -1.41 -2.65 -0.27"}}, "run_times": ["a search for a fragment's poses with the learned potential PET-MAD (97 atoms): 300 s on 16 vCPUs (AMD EPYC).", "a search for a step's saddles with the learned potential PET-MAD (97 atoms): 999 s on 16 vCPUs (AMD EPYC).", "rev-vdW-DF2 search for a saddle and its ends in our DFT code, with the learned potential PET-MAD choosing the steps, 2 runs (97 atoms): 456 to 899 s each on 16 vCPUs (AMD EPYC).", "rev-vdW-DF2 relaxation of a slab in our DFT code (90 atoms): 40 s on 16 vCPUs (AMD EPYC).", "rev-vdW-DF2 single point on a slab in our DFT code, with a search for lower electronic states, 3 runs (90 to 97 atoms): 27 to 328 s each on 16 vCPUs (AMD EPYC).", "r²SCAN+rVV10 single point on a slab in our DFT code, with a search for lower electronic states, 2 runs (90 to 97 atoms): 126 to 259 s each on 16 vCPUs (AMD EPYC).", "optB88-vdW single point on a slab in our DFT code, with a search for lower electronic states, 2 runs (90 to 97 atoms): 44 to 76 s each on 16 vCPUs (AMD EPYC).", "RPBE single point on a slab in our DFT code, with a search for lower electronic states, 2 runs (90 to 97 atoms): 29 to 60 s each on 16 vCPUs (AMD EPYC).", "searches for saddles and their ends with a learned potential, and not DFT (97 atoms): 8 s on one shared H100.", "rev-vdW-DF2 force constants of an adsorbate by finite differences in our DFT code, 2 runs (97 atoms): 392 to 442 s each on 16 vCPUs (AMD EPYC)."]}